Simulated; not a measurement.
{"formula": "TiTcPtGa", "space_group": "F-43m", "property": "band gap", "method": {"name": "HSE06, without phonons or spin–orbit coupling, but for the values that name the coupling", "program": "dft", "known_error": "In our tests on nine compounds of Pd, Pt or Ir without moments, none an oxide, fluoride or chloride, HSE06 missed the measured gap by 0.3 eV on average, either way."}, "notes": ["The change that spin–orbit coupling makes to the gap is from HSE06 made self-consistent with it."], "caution": "Some of these results are doubtful; see the notes after them.", "values": {"band_gap_eV": 0.37, "gap_type": "indirect, but nearly direct", "valence_top_at": "Γ", "conduction_bottom_at": "X", "least_direct_gap_eV": 0.39, "least_direct_gap_at": "Γ", "band_gap_with_spin_orbit_eV": 0.39, "gap_type_with_spin_orbit": "direct, or nearly so", "least_direct_gap_with_spin_orbit_eV": 0.39}, "structure": {"cell": {"a": 6.142}, "sites": [["Ti", "4a", 0, 0, 0], ["Tc", "4c", 0.25, 0.25, 0.25], ["Pt", "4d", 0.75, 0.75, 0.75], ["Ga", "4b", 0.5, 0.5, 0.5]], "relaxed_in": "r²SCAN", "starting_structure": "a calculated one from the Open Quantum Materials Database"}, "ground_state": {"method": "r²SCAN", "program": "dft", "energy_above_hull_meV_per_atom": 0, "band_gap_eV": 0.0, "band_gap_with_spin_orbit_eV": 0.0, "magnetic_order": "none"}, "notes_on_the_results": {"notes": ["In so narrow a gap the coupling may have inverted the bands, which this calculation doesn't check.", "The remaining notes are on the crystal's structure and ground state.", "The ground state's bands, in r²SCAN, touch or overlap only slightly, and that functional can close a real gap.", "Spin–orbit coupling takes the ground state's density of states at the Fermi level from 0.03 to 0.00 per eV per atom."]}, "run_times": {"this_property": ["HSE06 single point with band energies, 4 runs (4 atoms, 6×6×6 k-mesh, bands at 2 k-points): 6 to 21 s each on 16 vCPUs, summing to 43 s.", "HSE06+SOC single point with band energies, 5 runs (4 atoms, 6×6×6 k-mesh): from 54 s to 5.0 min (both of those: bands at 15 k-points) on 16 vCPUs, summing to 13 min.", "Together these used 3.7 vCPU-hours."]}}